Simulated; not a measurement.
{"film": "Ti5Si3", "face": "Ti₅Si₃(0001)", "precursor": "Ti(CH3)Cl3", "co_reactants": ["SiH3Cl"], "about": "A calculated cycle of thermal atomic layer deposition (ALD), in growth on one face of the film itself, so it says nothing of nucleation on another material. Its values are calculated, and use a measurement only where they say so. The precursor and the process may never have been tried, and volatility wasn't calculated. * marks an adsorbed species, (g) a gas and (s) a solid. Formulas show which atoms are joined, and no multiple bonds.", "caveat": "In rev-vdW-DF2's tests of this slab with Cl, CO and an adatom, a finer k-mesh than the energies' moved an energy of adsorption by up to 0.005 eV (0.2%), and more held layers by 0.08 eV (3.8%), where the percentages are of those energies' mean size. The moments lie in the slab's held underside, and the calculated crystal has none. They vary by a few μB a cell with the method and the k-mesh, at little cost in energy. r²SCAN+rVV10 would make the clean slab a stronger magnet, and 10 meV an atom lower than without spin, but that state isn't used.", "series": ["Thermal ALD on Ti₅Si₃(0001) with SiH3Cl, in which the metal's precursor changes", "Thermal ALD on Ti₅Si₃(0001) from Ti(CH3)Cl3, in which the co-reactant changes", "Thermal ALD from Ti(CH3)Cl3 and SiH3Cl, in which the film or its face changes"], "conditions": "Ti(CH3)Cl3 at 10 Pa for 2 s, then SiH3Cl at 100 Pa for 10 s, each followed by 5 s in vacuum.", "method": {"slab": "The slab was cut from the crystal at rev-vdW-DF2's lattice (a = 7.444, c = 5.105 Å), and is 7.7 Å thick, with its lowest 53% of atoms held and Si and Ti outermost. In rev-vdW-DF2 it had the lowest surface energy of 13 endings of 3 low-index faces that aren't polar, each in its smallest cell, at chemical potentials midway between those of the film's equilibria with its two neighbouring solids. It's a magnet in rev-vdW-DF2, with up to 0.3 μB on an atom, and the learned potentials that proposed its structures take no spin.", "dft": "Plane-wave PAW DFT in our DFT code. Each adsorbed fragment and each step was calculated alone on a slab about 11 to 14 Å wide. Learned potentials proposed poses and paths, and rev-vdW-DF2 gave the structures and the adsorbates' harmonic vibrations. r²SCAN+rVV10, optB88-vdW and RPBE are single points on those. optB88-vdW is close kin to rev-vdW-DF2, so their agreement shows little. RPBE has no dispersion, and can leave a molecule unbound on those structures, which acts as a false barrier to its landing, so its kinetics means little for bulky precursors. r²SCAN+rVV10 would make this slab a magnet, so for states with a moment it ran without spin, and rev-vdW-DF2's change with spin was added. ", "network": "The steps were listed by rule: the loss of each ligand, the scissions of small fragments, chosen transfers of H and of ligands, and the ways to volatile products. A step outside that list may be faster. A metal complex or silane that any of our cycles doses is taken only in the pose in which it lands, even where a step makes it on the face. Some have a form that is lower by 0.2 to about 2 eV, so such a step can be far too slow. No step here joins C* to C2*, which can matter. ", "rates": "Harmonic transition-state theory, on the adsorbates' own modes less a saddle's lowest, with those under 50 cm⁻¹ raised to that, and ideal gases with their full entropy. There's no tunnelling, and equivalent paths count once. Diffusion and a molecule's landing in its adsorbed state are assumed to have no barrier. An atom joins or leaves a solid, with no barrier, as a bare adatom. On a flat face a lone one usually lies well above the solid, so the last ligand may leave more easily at a real step or island. A metal atom can also do so with one of the face's O, as at a kink, and in a further run with one halogen. Either can give etching, which may or may not be real. Where DFT's layers of a compound film's own elements, or of Al or Zn, gather into islands, atoms also pass straight between those and the solids, which can speed etching as well as growth, though a step's values are a lone adatom's. Other atoms first have to leave theirs.", "simulation": "Our own mean-field rate equations, with 15 sites a nm² and nothing fitted to measurements, ran from the clean face for up to 100 cycles. Residues can go on building up for thousands, so even a growth that isn't marked as still changing may later fall, or stop. By-products never return, one with a metal, Si or B but no C or H leaves no faster than its vapour pressure in that functional allows (where it isn't also a reactant, and the calculated solids and 100 Pa of O2 can make it up; RPBE's is often many powers of ten above the others', and can give false etching), and the face keeps its structure. In a cycle, residues stay on top and block the face, and a solid that their chemical potentials favour is only noted. The precursor was also run by itself, on the steps that all its cycles on this face share, and once more with its metal's carbides, nitrides, oxides and phosphides free to grow and one atomic layer of the film within reach. Any carbon of its own can also become graphite, with no barrier, in a third such run, and in no other. In those three its own O, and its N except on a nitride, are crowded as its other fragments are. No other solid has a surface of its own, so the model can miss the growth of an oxide that ends a real window. The cycles ended sooner only where they repeated exactly, or were very slow to integrate. Any others are marked as still changing if their deposit varied by over 5% plus 0.005 atoms a nm² in the last 30, unless they swing. A swing's mean can depend on the time steps. The metal and each calculated compound of the film's two elements can grow, with no barrier to nucleation or to mixing, though a bare metal atom reaches a compound only through its pure solid, and one atomic layer of the earlier film can react in each cycle, or in the whole of a reactant's run by itself. Many windows rest on that depth. Si or B that nothing takes up stays adsorbed, so its dose limits itself by assumption. Bare foreign adatoms that are under 1e-20 a site name no solid, unless the face also holds islands of them, or bare carbon chains.", "crowding": "A fragment's binding weakens as in DFT's layers of it, or of one with the same two or more atoms other than H, and steeply beyond the densest, which a small cell can make too sharp for a large ligand. Any other, and NH3, is raised by the layer's spreading pressure times its van der Waals footprint, and if it's volatile by at most its binding. Any attraction in DFT's layers is left out, unless single atoms gather into islands. A gas with a calculated vapour pressure counts as volatile above 1e-4 Pa, a sharp switch that can itself start or stop the growth. Only this cycle's own layers lend their curves, so another cycle on this face may crowd the same fragment differently. A molecule that may lie on top of the layer takes almost no room, so one that evaporates slowly can pile up past a layer. A metal complex's saddle is raised as its reactants are, and any other by the mean of its two sides. There are no hydrogen bonds between unlike species, so NH3 and H2O are hindered too much. In 5678 of our rev-vdW-DF2 calculations of a fragment or a saddle in a layer of another, made after this rule was chosen, the mean rise was 0.52 eV, and 0.80 eV by this rule, whose mean error was 0.50 eV (77% of the rises' mean size). 40% of those layers were of O, CO, Cl or F, and 75% on pure metals. A full layer can jam, since a step's products need their whole size in it, which can give a false lack of growth. Growth can be very sensitive to those sizes: making one residue 7% smaller cut one cycle's a hundredfold, and giving fragments that differ only in H their own sizes, in place of one, moved some onsets by over 200 K, in several functionals alike. The model also assumes that H crowds only H, that bare metal atoms crowd only each other, that a co-reactant's own O, N, halogen, Si, B, Al or Zn species crowd only each other (but for O beside a halide or oxide precursor), and that all the rest crowd each other. In DFT's layers those groups do crowd each other. The assumption stands in for a real layer's defects and for reactions on top of it, so the groups' amounts can add up to more than a real face holds. One further run has a single group."}, "checks_against_measurements": ["This model missed our pass mark against published processes (70% of each outcome right, and temperatures within 50 K, better than guessing their median and 75% in order). So did an earlier version, whose cases guided its changes. It ran at its own doses, on flat faces, and is fitted to no case, but wasn't built blind to any. Growth counted, self-limited or not, at any temperature that the paper tried, unless one foreign solid stayed favoured. The figures are rev-vdW-DF2's. Its new cases are too few for a pass. Of 6 processes that grew the metal, it grew it in 3, but all of those are just old cases with one more dose. In 6 that grew an oxide or a nitride, it grew no metal, but nothing else either. For 7 precursors, its temperatures of decomposition were a mean 219 K from the published ones (42% of the absolute temperature; +162 K with its sign), or 120 K (23%; +40 K) if their carbon can become graphite, against 85 K for guessing their median. Many of the published ones are only upper bounds, and one is disputed. On the old cases, which are no test of the changes, it grew the metal in 19 of the 24 that did (RPBE in 4, and rev-vdW-DF2 in 2 if every adsorbate crowds every other), and wrongly in 3 of the 11 that didn't. It was off by 78 K (16%; +58 K) in 18 lowest reported temperatures of growth, against 47 K for guessing, and by 267 K (50%; +255 K) in 8 of decomposition, or 126 K (24%; +37 K) with graphite, against 86 K. Temperatures outside 50 to 650 °C count as those ends, and without graphite 9 of the 15 precursors didn't decompose below 650 °C. Most of the processes that grew the metal burn the ligands of Ru, Rh or Ir, and none confirms the model's growth from a chloride, or of a silicide or an aluminide.", "The model also missed our pass mark on published processes for Co, Cu, Ni, Pt, W and four nitrides, with no silicide or aluminide among them. They were listed beforehand, but the model was then changed after runs on closely related cycles, and a few weren't calculated. In rev-vdW-DF2 it grew the metal in 13 of 15 that did (7 if every adsorbate crowds every other, and 4 in RPBE), though two of those were only a Cu precursor's own decomposition. The count stayed at 13 until more of nitrogen's steps were added, which made it 14, but that came after these results had been seen, so the gain is no test. It grew the metal in just 2 of 12 more that had been set aside as poorer tests. It grew a conducting nitride in 2 of 10 that did, and only from 450 °C. Of 28 that gave an oxide, another nitride or nothing, it wrongly grew the conductor in 11 (4 with that crowding), and nothing in 14. With O₂ or O₃ as the only co-reactant, all 12 processes of Co, Cu, Ni and W really gave oxides, but it gave the metal in 7. It was off by a mean 122 K (23% of the absolute temperature; +89 K with its sign) in 11 lowest reported temperatures of growth, most of all on the nitrides, against 79 K for guessing their median. In 11 temperatures of decomposition, many only bounds and none on Cu or Ni, it was off by 264 K (51%; +264 K), or 135 K (26%; +84 K) with graphite, against 66 K. Those figures count as 650 °C the 2 that didn't grow below that, and the 7 that didn't decompose (1 with graphite).", "Against the tabulated enthalpies of 26 whole reactions of 12 precursors (halides, carbonyls and RuO₄), for each molecule of precursor, the mean absolute error was 1.57 eV (47% of the mean size) in rev-vdW-DF2, 1.59 (47%) in r²SCAN+rVV10, 1.94 (57%) in optB88-vdW and 1.76 (52%) in RPBE. Every one was too far uphill in every method, so the methods' spread doesn't show this error. VASP repeated three of them in all but RPBE, and was a further 0.05 to 0.36 eV uphill (2% to 13% of the error). In rev-vdW-DF2, 93 differences between them of over 0.3 eV (5.1 on average) were 15% off, and 95% had the right sign. So rev-vdW-DF2 missed our pass mark (0.5 eV and 15%). For 3 that burn two precursors' ligands, the mean absolute error was 5.53 eV (8.9% of the mean size) in rev-vdW-DF2, 4.46 (7.1%) in r²SCAN+rVV10, 5.67 (9.1%) in optB88-vdW and 4.88 (7.8%) in RPBE. So rev-vdW-DF2 missed our pass mark (the same).", "Against 15 barriers of small molecules on Ru, Rh, Ir and NiAl, derived from measurements (three are those of functionals that match molecular beams, one of them RPBE), the mean absolute error was 0.41 eV (46% of the mean size) in rev-vdW-DF2, 0.50 (55%) in r²SCAN+rVV10, 0.35 (39%) in optB88-vdW and 0.16 (18%) in RPBE. On average rev-vdW-DF2 put the 7 from the gas 0.56 eV (77%) too low, the 5 splittings on the surface 0.29 eV (31%) too low and the 3 recombinations 0.28 eV (22%) too high. In rev-vdW-DF2, 29 differences between them of over 0.2 eV (0.87 on average) were 58% off, and 86% had the right sign. So rev-vdW-DF2 missed our pass mark (0.2 eV and 25%, with differences under 50% off and 85% right in sign). RPBE met it. Trends between faces are barely tested. No measured case had a halogen, a precursor or a large ligand, or was on Mo or a silicide.", "Against 9 binding energies of H, O and small molecules on Ru, Rh and Ir, derived from measurements, the mean absolute error was 0.33 eV (29% of the mean size) in rev-vdW-DF2, 0.49 (43%) in r²SCAN+rVV10, 0.33 (29%) in optB88-vdW and 0.29 (25%) in RPBE. In rev-vdW-DF2, all of them were too strong. RPBE's error is mostly that of NH₃ and two alkanes, which it binds too weakly or not at all. In rev-vdW-DF2, 7 differences between them of over 0.2 eV (0.61 on average) were 25% off, and 100% had the right sign. So rev-vdW-DF2 missed our pass mark (0.2 eV and 25%, with differences under 50% off and 85% right in sign). Trends between faces are barely tested. No measured case had a halogen, a precursor or a large ligand, or was on Mo or a compound."], "this_network": {"fragments": 54, "steps": {"with a saddle": 71, "with no saddle on their lowest proposed path": 10, "with an estimated top": 4, "dropped, since a fragment of theirs falls apart by itself": 1}, "layers": 12}, "how_steps_are_given": "Each functional's list is the reaction energy and the barrier (electronic, in eV), and log10 of the rate constant per second at 200, 300 and 400 °C. All are for the bare face, and count from reactants that lie apart, so crowding changes them. A rate is the constant times each reactant's coverage, and a landing's is for one site at its dose's pressure. The bonds and the prefactor are rev-vdW-DF2's, and the prefactor goes with the electronic barrier at 300 °C. The lists of fastest steps rank only scissions, chosen transfers and desorption, and not additions or most other reverse steps, which may be faster.", "cycle": {"simulation": "rev-vdW-DF2's at 400 °C", "outcome": "no growth of Ti5Si3, with solid SiC favoured", "route": "A closed route for one unit of film, which doesn't run at any useful rate. It's pieced together from the commonest steps in any of that simulation's cycles, with a preference for taking up a co-reactant and for ordinary by-products.", "net": {"reaction": "5 Ti(CH3)Cl3(g) + 21 SiH3Cl(g) → Ti5Si3(s) + 18 SiH2Cl2(g) + 5/2 C2H4(g) + 16 H2(g)", "electronic energy, and free energy at 200, 300 and 400 °C with each gas at 1 bar, in eV": {"rev-vdW-DF2": [0.97, -4.28, -5.25, -6.23], "r²SCAN+rVV10": [1.77, -3.48, -4.45, -5.43], "optB88-vdW": [2.27, -2.99, -3.95, -4.93], "RPBE": [2.82, -2.43, -3.4, -4.38]}, "agreement": "The functionals agree on the sign at 300 °C, where they differ by up to 1.85 eV, or 43% of its mean size.", "by_other_methods": {"about": "Enthalpy at 298 K, partly from measurement. The gases and the solid's free atoms are in each method, in Gaussians, with rev-vdW-DF2's vibrations. The atoms condense by their elements' measured enthalpies of sublimation (CRC Handbook, 2000), and a compound forms from its elements in rev-vdW-DF2. It has no spin–orbit coupling, whose lowering of a heavy atom would put deposition further downhill. No rate or simulation uses it. Against the tabulated enthalpies of 12 reductions of gaseous halides and oxides by H₂, the mean absolute error was 0.46 eV (20% of the mean size) in ωB97M-V, 0.55 (23%) in ωB97M(2) and 0.35 (15%) in CCSD(T). So ωB97M-V missed our pass mark (0.5 eV and 15%). On the 26 reactions by which the slabs' methods were checked, the mean absolute error was 0.72 eV (21% of the mean size) in ωB97M-V, 0.85 (25%) in ωB97M(2) and 0.32 (9.4%) in CCSD(T). On the 3 that burn ligands, the mean absolute error was 1.68 eV (2.7% of the mean size) in ωB97M-V, 1.68 (2.7%) in ωB97M(2) and 0.32 (2.1%) in CCSD(T) (on the 1 that gave a value). No scored case had Rh or Ir.", "enthalpy_at_25_°C_eV": {"CCSD(T)": -1.49, "ωB97M-V": -3.62, "ωB97M(2)": -1.89}}}, "doses": [{"dose": "Ti(CH3)Cl3", "sum": "5 Ti(CH3)Cl3(g) + 18 Si* + 40 H* → Ti5Si3(s) + 5/2 C2H4(g) + 15 SiH3Cl(g)", "steps": [{"step": "Ti(CH3)Cl3(g) → Ti(CH3)Cl3*", "times": "5", "rev-vdW-DF2": [-2.87, 0.0, 3.8, 3.8, 3.7], "r²SCAN+rVV10": [-3.0, 0.0, 3.8, 3.8, 3.7], "optB88-vdW": [-2.83, 0.0, 3.8, 3.8, 3.7], "RPBE": [-1.39, 0.0, 3.8, 3.8, 3.7]}, {"step": "Ti(CH3)Cl3* → TiCl3* + CH3*", "times": "5", "rev-vdW-DF2": [-1.97, 0.21, 11.5, 11.8, 12.0], "r²SCAN+rVV10": [-2.03, 0.27, 10.9, 11.3, 11.6], "optB88-vdW": [-1.88, 0.24, 11.2, 11.6, 11.8], "RPBE": [-1.68, 0.58, 7.6, 8.6, 9.3], "bonds_at_the_saddle": "Ti–C 2.82 Å", "log10_prefactor": 13.7}, {"step": "TiCl3* → TiCl2* + Cl*", "times": "5", "rev-vdW-DF2": [-0.57, 0.37, 8.7, 9.4, 9.8], "r²SCAN+rVV10": [-0.56, 0.42, 8.2, 8.9, 9.5], "optB88-vdW": [-0.53, 0.37, 8.7, 9.4, 9.8], "RPBE": [-0.45, 0.43, 8.0, 8.8, 9.4], "bonds_at_the_saddle": "Ti–Cl 2.91 Å", "log10_prefactor": 12.6}, {"step": "TiCl2* → TiCl* + Cl*", "times": "5", "rev-vdW-DF2": [-0.51, 0.35, 9.0, 9.6, 10.1], "r²SCAN+rVV10": [-0.51, 0.39, 8.6, 9.3, 9.8], "optB88-vdW": [-0.47, 0.33, 9.1, 9.7, 10.2], "RPBE": [-0.37, 0.38, 8.7, 9.4, 9.8], "bonds_at_the_saddle": "Ti–Cl 2.83 Å", "log10_prefactor": 12.7}, {"step": "TiCl* → Ti* + Cl*", "times": "5", "rev-vdW-DF2": [-0.4, 0.46, 7.8, 8.6, 9.2], "r²SCAN+rVV10": [-0.39, 0.51, 7.3, 8.2, 8.9], "optB88-vdW": [-0.36, 0.46, 7.8, 8.6, 9.2], "RPBE": [-0.2, 0.54, 7.0, 8.0, 8.7], "bonds_at_the_saddle": "Ti–Cl 2.94 Å", "log10_prefactor": 12.7}, {"step": "CH3* → CH2* + H*", "times": "5", "rev-vdW-DF2": [-0.64, 1.09, 3.4, 5.2, 6.5], "r²SCAN+rVV10": [-0.66, 1.12, 3.1, 4.9, 6.2], "optB88-vdW": [-0.59, 1.14, 2.8, 4.7, 6.1], "RPBE": [-0.45, 1.13, 2.9, 4.8, 6.1], "bonds_at_the_saddle": "C–H 1.54 Å", "log10_prefactor": 14.8}, {"step": "2 CH2* → C2H4*", "times": "5/2", "rev-vdW-DF2": [0.51, 1.75, -7.0, -3.7, -1.3], "r²SCAN+rVV10": [0.52, 1.85, -8.0, -4.5, -2.1], "optB88-vdW": [0.42, 1.67, -6.2, -3.0, -0.8], "RPBE": [0.17, 1.54, -4.8, -1.8, 0.2], "bonds_at_the_saddle": "C–C 2.28 Å", "log10_prefactor": 11.7}, {"step": "C2H4* → C2H4(g)", "times": "5/2", "rev-vdW-DF2": [1.95, 1.95, -3.6, 0.0, 2.5], "r²SCAN+rVV10": [2.11, 2.11, -5.4, -1.5, 1.2], "optB88-vdW": [1.86, 1.86, -2.7, 0.7, 3.1], "RPBE": [1.07, 1.07, 5.8, 7.7, 9.1], "log10_prefactor": 17.1}, {"step": "Si* + H* → SiH*", "times": "15", "rev-vdW-DF2": [0.9, 1.14, 1.4, 3.5, 5.0], "r²SCAN+rVV10": [0.99, 1.22, 0.6, 2.8, 4.4], "optB88-vdW": [0.88, 1.16, 1.2, 3.3, 4.8], "RPBE": [0.83, 1.09, 2.0, 3.9, 5.3], "bonds_at_the_saddle": "Si–H 2.11 Å", "log10_prefactor": 13.5}, {"step": "SiH* + Cl* → SiHCl*", "times": "15", "note": "Its lowest proposed path only rose, with no saddle, so the barrier is a lower bound for that path.", "rev-vdW-DF2": [1.1, 1.25, -0.4, 2.0, 3.6], "r²SCAN+rVV10": [1.14, 1.33, -1.2, 1.3, 3.0], "optB88-vdW": [1.07, 1.19, 0.3, 2.5, 4.1], "RPBE": [0.89, 1.04, 1.9, 3.8, 5.2], "log10_prefactor": 13.0}, {"step": "SiHCl* + H* → SiH2Cl*", "times": "15", "rev-vdW-DF2": [0.84, 1.22, 0.3, 2.6, 4.2], "r²SCAN+rVV10": [0.84, 1.37, -1.3, 1.3, 3.1], "optB88-vdW": [0.83, 1.2, 0.5, 2.8, 4.3], "RPBE": [0.76, 1.27, -0.2, 2.2, 3.8], "bonds_at_the_saddle": "Si–H 2.04 Å", "log10_prefactor": 13.3}, {"step": "SiH2Cl* + H* → SiH3Cl*, with no saddle by assumption", "times": "15", "note": "Many starts of SiH3Cl* fell apart as they relaxed on the learned potential PET-MAD, so the simulation lets it split and rejoin with no saddle, beside any path that has one. DFT didn't test that.", "reaction_energy_eV": {"rev-vdW-DF2": 1.08, "r²SCAN+rVV10": 1.15, "optB88-vdW": 1.05, "RPBE": 0.99}}, {"step": "SiH3Cl* → SiH3Cl(g)", "times": "15", "rev-vdW-DF2": [2.65, 2.65, -10.9, -6.1, -2.8], "r²SCAN+rVV10": [2.79, 2.79, -12.5, -7.4, -3.8], "optB88-vdW": [2.54, 2.54, -9.8, -5.2, -2.0], "RPBE": [1.71, 1.71, -0.9, 2.2, 4.3], "log10_prefactor": 17.2}, {"step": "Ti* → Ti(s)", "times": "5", "reaction_energy_eV": {"rev-vdW-DF2": 0.0, "r²SCAN+rVV10": -0.03, "optB88-vdW": -0.03, "RPBE": 0.03}}, {"step": "5/3 Ti(s) + Si* → 1/3 Ti5Si3(s)", "times": "3", "reaction_energy_eV": {"rev-vdW-DF2": -1.81, "r²SCAN+rVV10": -2.02, "optB88-vdW": -1.73, "RPBE": -1.91}}]}, {"dose": "SiH3Cl", "sum": "36 SiH3Cl(g) → 18 SiH2Cl2(g) + 16 H2(g) + 18 Si* + 40 H*", "steps": [{"step": "SiH3Cl(g) → SiH3Cl*", "times": "36", "rev-vdW-DF2": [-2.65, 0.0, 5.0, 5.0, 4.9], "r²SCAN+rVV10": [-2.79, 0.0, 5.0, 5.0, 4.9], "optB88-vdW": [-2.54, 0.0, 5.0, 5.0, 4.9], "RPBE": [-1.71, 0.0, 5.0, 5.0, 4.9]}, {"step": "SiH3Cl* → SiH2Cl* + H*, with no saddle by assumption", "times": "36", "note": "Many starts of SiH3Cl* fell apart as they relaxed on the learned potential PET-MAD, so the simulation lets it split and rejoin with no saddle, beside any path that has one. DFT didn't test that.", "reaction_energy_eV": {"rev-vdW-DF2": -1.08, "r²SCAN+rVV10": -1.15, "optB88-vdW": -1.05, "RPBE": -0.99}}, {"step": "SiH2Cl* → SiHCl* + H*", "times": "18", "rev-vdW-DF2": [-0.84, 0.37, 9.3, 9.9, 10.4], "r²SCAN+rVV10": [-0.84, 0.53, 7.6, 8.6, 9.2], "optB88-vdW": [-0.83, 0.37, 9.3, 10.0, 10.4], "RPBE": [-0.76, 0.51, 7.8, 8.7, 9.4], "bonds_at_the_saddle": "Si–H 2.04 Å", "log10_prefactor": 13.2}, {"step": "SiHCl* → SiH* + Cl*", "times": "18", "note": "Its lowest proposed path only rose, with no saddle, so the barrier is a lower bound for that path.", "rev-vdW-DF2": [-1.1, 0.15, 11.4, 11.7, 11.9], "r²SCAN+rVV10": [-1.14, 0.19, 11.0, 11.3, 11.6], "optB88-vdW": [-1.07, 0.12, 11.7, 11.9, 12.1], "RPBE": [-0.89, 0.15, 11.4, 11.7, 11.9], "log10_prefactor": 13.0}, {"step": "SiH2Cl* + Cl* → SiH2Cl2*, with no saddle by assumption", "times": "18", "note": "Many starts of SiH2Cl2* fell apart as they relaxed on the learned potential PET-MAD, so the simulation lets it split and rejoin with no saddle, beside any path that has one. DFT didn't test that.", "reaction_energy_eV": {"rev-vdW-DF2": 1.69, "r²SCAN+rVV10": 1.73, "optB88-vdW": 1.67, "RPBE": 1.35}}, {"step": "SiH2Cl2* → SiH2Cl2(g)", "times": "18", "rev-vdW-DF2": [2.7, 2.7, -10.9, -6.0, -2.6], "r²SCAN+rVV10": [2.83, 2.83, -12.4, -7.3, -3.7], "optB88-vdW": [2.6, 2.6, -9.9, -5.2, -1.9], "RPBE": [1.68, 1.68, -0.1, 2.9, 5.0], "log10_prefactor": 17.7}, {"step": "SiH* → Si* + H*", "times": "18", "rev-vdW-DF2": [-0.9, 0.25, 10.6, 11.0, 11.3], "r²SCAN+rVV10": [-0.99, 0.23, 10.7, 11.1, 11.4], "optB88-vdW": [-0.88, 0.27, 10.3, 10.7, 11.1], "RPBE": [-0.83, 0.26, 10.5, 10.9, 11.2], "bonds_at_the_saddle": "Si–H 2.11 Å", "log10_prefactor": 13.2}, {"step": "2 H* → H2*", "times": "16", "rev-vdW-DF2": [2.3, 2.41, -12.1, -7.6, -4.4], "r²SCAN+rVV10": [2.49, 2.59, -14.1, -9.2, -5.8], "optB88-vdW": [2.28, 2.4, -12.1, -7.5, -4.4], "RPBE": [2.16, 2.29, -10.9, -6.5, -3.5], "bonds_at_the_saddle": "H–H 0.84 Å", "log10_prefactor": 13.6}, {"step": "H2* → H2(g)", "times": "16", "rev-vdW-DF2": [0.38, 0.38, 10.9, 11.4, 11.8], "r²SCAN+rVV10": [0.42, 0.42, 10.5, 11.1, 11.5], "optB88-vdW": [0.36, 0.36, 11.2, 11.7, 12.0], "RPBE": [0.17, 0.17, 13.0, 13.1, 13.1], "log10_prefactor": 14.8}]}]}, "competing_reactions": {"fastest_steps_of_each_reactant_and_ligand": {"Ti(CH3)Cl3*": [{"step": "Ti(CH3)Cl3* → Ti(CH3)Cl2* + Cl*, with no saddle by assumption", "note": "Many starts of Ti(CH3)Cl3* fell apart as they relaxed on the learned potential PET-MAD, so the simulation lets it split and rejoin with no saddle, beside any path that has one. DFT didn't test that.", "reaction_energy_eV": {"rev-vdW-DF2": -1.91, "r²SCAN+rVV10": -1.98, "optB88-vdW": -1.83, "RPBE": -1.64}}, {"step": "Ti(CH3)Cl3* → TiCl3* + CH3*", "values": "as above"}, {"step": "Ti(CH3)Cl3* → Ti(CH3)Cl2* + Cl*", "rev-vdW-DF2": [-1.91, 0.13, 11.5, 11.7, 11.9], "r²SCAN+rVV10": [-1.98, 0.13, 11.4, 11.7, 11.8], "optB88-vdW": [-1.83, 0.13, 11.5, 11.7, 11.9], "RPBE": [-1.64, 0.17, 11.1, 11.4, 11.6], "bonds_at_the_saddle": "Ti–Cl 2.68 Å", "log10_prefactor": 12.8}, {"step": "Ti(CH3)Cl3* → Ti(CH3)Cl3(g)", "rev-vdW-DF2": [2.87, 2.87, -11.3, -6.2, -2.6], "r²SCAN+rVV10": [3.0, 3.0, -12.7, -7.4, -3.6], "optB88-vdW": [2.83, 2.83, -10.8, -5.8, -2.3], "RPBE": [1.39, 1.39, 4.5, 6.9, 8.5], "log10_prefactor": 19.1}], "SiH3Cl*": [{"step": "SiH3Cl* → SiH2Cl* + H*, with no saddle by assumption", "values": "as above"}, {"step": "SiH3Cl* → SiH3* + Cl*", "note": "Its lowest proposed path only rose, with no saddle, so the barrier is a lower bound for that path.", "rev-vdW-DF2": [-1.53, 0.03, 12.6, 12.6, 12.7], "r²SCAN+rVV10": [-1.57, 0.06, 12.2, 12.3, 12.4], "optB88-vdW": [-1.52, 0.02, 12.7, 12.8, 12.8], "RPBE": [-1.34, 0.03, 12.6, 12.7, 12.7], "log10_prefactor": 12.9}, {"step": "SiH3Cl* → SiH2Cl* + H*", "rev-vdW-DF2": [-1.08, 0.33, 9.7, 10.3, 10.6], "r²SCAN+rVV10": [-1.15, 0.37, 9.3, 10.0, 10.4], "optB88-vdW": [-1.05, 0.35, 9.5, 10.1, 10.5], "RPBE": [-0.99, 0.37, 9.3, 10.0, 10.4], "bonds_at_the_saddle": "Si–H 2.16 Å", "log10_prefactor": 13.2}, {"step": "SiH3Cl* → SiH3Cl(g)", "values": "as above"}], "CH3*": [{"step": "CH3* → CH2* + H*", "values": "as above"}, {"step": "CH3* → CH3(g)", "rev-vdW-DF2": [3.22, 3.22, -16.3, -10.5, -6.4], "r²SCAN+rVV10": [3.15, 3.15, -15.5, -9.9, -5.9], "optB88-vdW": [3.12, 3.12, -15.3, -9.7, -5.7], "RPBE": [2.5, 2.5, -8.7, -4.2, -1.1], "log10_prefactor": 17.8}]}, "the_precursor_alone": {"about": "One dose and purge of the precursor on the clean face at 400 °C, in rev-vdW-DF2's simulation.", "gases_given_off_less_taken_up_per_nm2": {"Ti(CH3)Cl3(g)": -32, "TiCl3(g)": 21, "CH3(g)": 16, "H2(g)": 14, "TiCl4(g)": 8.2, "C2H2(g)": 0.33, "C2H4(g)": 0.21}, "left_on_each_nm2": {"C2H2*": 6.5, "Ti*": 2.7, "H*": 2.2, "C*": 0.73, "C2*": 0.14}, "doubt": "For its gases to leave at 400 °C, the model's crowding has to weaken their binding: TiCl3's by at least 1.8 eV and C2H2's by at least 1.9 eV. On a real face they may stay, or react in another way.", "one_of_its_routes": "Ti(CH3)Cl3(g) → TiCl3(g) + CH3(g)", "steps": [{"step": "Ti(CH3)Cl3(g) → Ti(CH3)Cl3*", "values": "as above"}, {"step": "Ti(CH3)Cl3* → TiCl3* + CH3*", "values": "as above"}, {"step": "TiCl3* → TiCl3(g)", "rev-vdW-DF2": [4.34, 4.34, -27.5, -19.6, -14.1], "r²SCAN+rVV10": [4.35, 4.35, -27.6, -19.7, -14.2], "optB88-vdW": [4.25, 4.25, -26.5, -18.8, -13.4], "RPBE": [2.93, 2.93, -12.5, -7.3, -3.6], "log10_prefactor": 18.5}, {"step": "CH3* → CH3(g)", "values": "as above"}]}, "by_thermodynamics": {"about": "Each reactant's most favourable overall reaction by itself or with the film, whatever its rate, among the calculated solids and this network's gases, by rev-vdW-DF2's free energy at 300 °C.", "Ti(CH3)Cl3": {"reaction": "12/5 Ti5Si3(s) + Ti(CH3)Cl3(g) → 9/5 Ti5Si4(s) + 3/2 TiCl2(s) + 3/2 TiH2(s) + TiC(s)", "electronic energy, and free energy at 200, 300 and 400 °C with each gas at 1 bar, in eV": {"rev-vdW-DF2": [-3.57, -2.24, -1.94, -1.65], "r²SCAN+rVV10": [-3.65, -2.32, -2.02, -1.72], "optB88-vdW": [-3.82, -2.49, -2.19, -1.9], "RPBE": [-0.8, 0.52, 0.82, 1.12]}, "agreement": "The functionals disagree on the sign at 300 °C, where they differ by up to 3.01 eV, or 173% of its mean size."}, "SiH3Cl": {"reaction": "13/5 Ti5Si3(s) + SiH3Cl(g) → 11/5 Ti5Si4(s) + 1/2 TiCl2(s) + 3/2 TiH2(s)", "electronic energy, and free energy at 200, 300 and 400 °C with each gas at 1 bar, in eV": {"rev-vdW-DF2": [-3.24, -2.09, -1.87, -1.64], "r²SCAN+rVV10": [-3.33, -2.18, -1.96, -1.73], "optB88-vdW": [-3.29, -2.14, -1.91, -1.69], "RPBE": [-1.82, -0.67, -0.45, -0.22]}, "agreement": "The functionals agree on the sign at 300 °C, where they differ by up to 1.51 eV, or 98% of its mean size."}}, "decomposition_in_the_gas": {"method": "Single points in Gaussian bases in our DFT code, on PBE0-D3(BJ) structures, for the single steps that a search with the learned potential OrbMol-v2 found likeliest. Saddles have transition-state theory's rates, and bonds that break without one a ceiling, from rejoining at every collision. The rates are for 10 Pa of the vapour in 100 Pa of N2, and are forward ones alone, so less is lost where the products rejoin. Surfaces, chains and routes of several steps aren't counted, and can be far faster. Against 5 measured rates of silanes' and aluminium alkyls' eliminations at high pressure, the rates were off by a mean factor of 18.1 in ωB97M-V, 19.8 in PBE0-D3(BJ) and 86.0 in r²SCAN-D4. As free-energy barriers, in ωB97M-V, 8 differences between them of over 0.2 eV (0.68 on average) were 29% off, and 100% had the right sign. So ωB97M-V missed our pass mark (tenfold, with differences under 50% off and 85% right in sign). No transition metal's rate was checked, nor the slowing at low pressure. These rates aren't in the simulation.", "Ti(CH3)Cl3": {"fastest_at_400_°C": "Ti(CH3)Cl3 → TiCl3 + CH3", "log10 of a ceiling on the calculated channels' forward rate per second at 200, 300 and 400 °C": {"ωB97M-V": [-5.4, -1.9, 0.3], "PBE0-D3(BJ)": [-5.9, -2.3, 0.0], "r²SCAN-D4": [-7.2, -3.2, -0.7], "ωB97M(2)": [-7.0, -3.1, -0.6], "CCSD(T)": [-7.2, -3.2, -0.7]}}, "SiH3Cl": {"fastest_at_400_°C": "SiH3Cl → SiHCl + H2", "log10 of the calculated channels' forward rate per second at 200, 300 and 400 °C": {"ωB97M-V": [-16.1, -11.2, -7.7], "PBE0-D3(BJ)": [-14.9, -10.2, -6.9], "r²SCAN-D4": [-14.4, -9.8, -6.6], "ωB97M(2)": [-17.2, -12.1, -8.5], "CCSD(T)": [-16.5, -11.5, -8.0]}}}}, "simulated_growth": {"about": "Simulated every 25 °C. Growth is the metal's atoms a nm² in the last cycle, and counts from 0.15. It's unlimited, as in chemical vapour deposition, if it's over 30 or if a dose of the precursor by itself still deposits over a quarter as much after 200 to 1,900 s of it, on the shared steps, which lack any traps or routes that this cycle's add. That deposit may then still be changing, by tenfold or more. What one reactant deposits otherwise is named at about that share, and etching is a net loss of the metal. Such rates assume an endless supply of gas. Self-limited growth needn't be saturated, since the cycle may clear the residues that stop a reactant by itself. A window is where growth is self-limited, the metal's share of the deposit is within 9 at.% of the film's, the precursor doesn't go on depositing with its residues, and no foreign solid is named. One is named only if it's favoured at the end of every dose (in unlimited growth, of the precursor's), among the elements and the incomplete set of compounds, nearly all binary, that were calculated. The face also has to hold over one atom a nm² of each of its foreign elements, even if only in whole ligands, so a solid may be favoured within a window too. Of several, the one that gains most for each of its atoms is named, though another may be more stable. Wherever growth passed those tests as self-limited, up to five cycles were also run with the precursor's dose 100 times as long, and likewise with that of any co-reactant with Al or Zn. The precursor's part of a deposit is its metal, and that co-reactant's is all the rest. Unless that part was then under 4.5 atoms a nm², or under 7.5 times the usual growth, whole runs followed with the dose 10 and 100 times as long, and one that swings gives its mean. A rise from one length to the next is steep if each usual dose's length adds over 0.15 atoms a nm², and over a quarter of the usual growth. Growth doesn't count as self-limited where that part passes 45 atoms a nm² (80 for the precursor on a metal, with a co-reactant of Si or B, or with one of Al or Zn where the precursor alone deposits under 0.15) with or after a steep rise, even if it then levels off. Where the hundredfold dose gave under 45, but over 13.5 and over 22.5 times the usual growth, a dose 1,000 times as long was run too, which counts only if its own rise is steep. All those runs start from the clean face, which a longer dose can poison sooner, so a rise can be missed. The amounts are given up to 400 °C, and not for the further runs. All four functionals put every checked deposition from a halide, a carbonyl or RuO4 too far uphill, by about half of its enthalpy's mean size, so a lack of growth, or etching, may be false even where they agree.", "doubt": "Any metal from the precursor by itself grows at this compound face's rates, though it would soon cover the face, so such growth may be false. The precursor's carbon has no sink in the model's main runs, so any that stays shuts the face, and limits the growth by assumption. A lack of deposition by the precursor alone, or a window's upper end, is therefore no sign that it's stable. In the other limit, if its carbon can also become graphite with no barrier, which may be too easy, the precursor alone first goes on depositing at 425 °C in rev-vdW-DF2. Only bare C atoms and chains become graphite, so any other fragments can jam the face, and delay that by over 100 K. TiCl3 leaves as fast as its vapour pressure in the model allows at 200 °C in r²SCAN+rVV10. That rate is an upper bound, and the pressure can be several powers of ten off, so any etching, onset or end of growth there is unsure. Near or below the simulated amounts of C*, DFT's layers rebuild the face or react, so their saturation is unsure, and a real face may go on reacting.", "rev-vdW-DF2": {"outcomes": {"50 to 150 °C": "no growth of Ti5Si3, with solid TiC favoured", "175 to 500 °C": "no growth of Ti5Si3, with solid SiC favoured", "525 to 650 °C": "no growth of Ti5Si3, with solid SiC favoured; the precursor by itself deposits more if its residues can form Ti2C"}, "°C": [100, 150, 200, 250, 300, 350, 400], "Ti in a cycle": [0, 0, 0, 0, 0, 0, 0], "Si in a cycle": [0, 0.018, 0, 0, 0, 0, 0], "Ti from the precursor alone, with no sink for its carbon": [0, 0, 0, 0, 0, 0, 0], "Ti from the precursor alone, if its residues can form solids, and its carbon graphite, with no barrier": [0, 0, 0, 0, 0, 0, 0.073], "still_changing_in_the_last_cycle": "150 °C", "C left in broken ligands by its first dose": [2.2, 2.2, 2.8, 8.7, 9.1, 9.7, 14], "at_400_°C_where_the_cycles_give_no_growth": {"left_on_each_nm2": {"Si*": 20, "C*": 6.6, "H*": 2.1, "C2*": 1.1}, "most_limiting_step": "The face is still slowly filling with C, of which the doses remove less than they bring."}}, "r²SCAN+rVV10": {"outcomes": {"50 to 175 °C": "no growth of Ti5Si3, with solid TiC favoured", "200 to 475 °C": "no growth of Ti5Si3, with solid SiC favoured", "500 to 525 °C": "no growth of Ti5Si3, with solid SiC favoured; the precursor by itself deposits more if its residues can form TiC", "550 °C": "no growth of Ti5Si3, with solid SiC favoured; the precursor by itself deposits more if its residues can form Ti8C5", "575 to 625 °C": "no growth of Ti5Si3, with solid SiC favoured; the precursor by itself deposits more if its residues can form Ti2C", "650 °C": "no growth of Ti5Si3, with solid SiC favoured; the precursor by itself deposits more if its residues can form Ti8C5"}, "°C": [100, 150, 200, 250, 300, 350, 400], "Ti in a cycle": [0, 0, 0, 0, 0, 0, 0], "Si in a cycle": [0, 0, 0.038, 0, 0, 0, 0], "Ti from the precursor alone, with no sink for its carbon": [0, 0, 0, 0, 0, 0, 0], "Ti from the precursor alone, if its residues can form solids, and its carbon graphite, with no barrier": [0, 0, 0, 0, 0, 0, 0.0063], "still_changing_in_the_last_cycle": "150 °C", "C left in broken ligands by its first dose": [2.2, 2.2, 2.3, 6.1, 9.0, 9.2, 9.8], "at_400_°C_where_the_cycles_give_no_growth": {"left_on_each_nm2": {"Si*": 19, "C2H2*": 3.6, "H*": 2.1, "C2*": 1.9}, "most_limiting_step": "None was confirmed. Making C2H2* → C2H2(g) ten times faster both ways raises the growth a few cycles later from 0.00022 to 0.016, the most of 34 tried that pile up no residue, but that gain fades. Over the last 20 of 200 more cycles the mean growth is 9.9e-05 with that haste, and 4.6e-07 without. No other step was followed so long."}}, "optB88-vdW": {"outcomes": {"50 to 150 °C": "no growth of Ti5Si3, with solid TiC favoured", "175 to 350 °C": "no growth of Ti5Si3, with solid SiC favoured", "375 to 400 °C": "no growth of Ti5Si3, with solid SiC favoured; the precursor by itself deposits more if its residues can form Ti2C", "425 to 650 °C": "no growth of Ti5Si3, with solid SiC favoured; the precursor by itself deposits more if its residues can form Ti8C5"}, "°C": [100, 150, 200, 250, 300, 350, 400], "Ti in a cycle": [0.0088, 0, 0, 0, 0, 0.054, 0], "Si in a cycle": [0, 0, 0, 0, 0, 0.11, 0], "Ti from the precursor alone, with no sink for its carbon": [0, 0, 0, 0, 0, 0, 0.015], "the same if its residues can form solids": [0, 0, 0, 0, 0, 0, 0.95], "Ti from the precursor alone, if its residues can form solids, and its carbon graphite, with no barrier": [0, 0, 0, 0, 0, 0, 0.93], "still_changing_in_the_last_cycle": "125 and 350 °C", "earlier_cycles_that_did_grow_where_the_last_doesn't,_if_ten_or_more": {"375 °C": 26}, "C left in broken ligands by its first dose": [2.2, 2.2, 2.8, 9.2, 9.1, 9.8, 13], "at_400_°C_where_the_cycles_give_no_growth": {"left_on_each_nm2": {"Si*": 18, "C*": 6.7, "H*": 2.1, "C2*": 0.13}, "most_limiting_step": "The face is still slowly filling with C, of which the doses remove less than they bring."}}, "RPBE": {"outcomes": {"50 to 150 °C": "no growth of Ti5Si3", "175 to 275 °C": "self-limited growth, off the film's composition", "300 °C": "no growth of Ti5Si3, with solid SiC favoured", "325 °C": "no growth of Ti5Si3, with solid SiC favoured; the precursor by itself deposits more if its residues can form Ti2C", "350 to 375 °C": "no growth of Ti5Si3, with solid SiC favoured; the precursor by itself deposits more if its residues can form Ti8C5", "400 °C": "no growth of Ti5Si3, with solid SiC favoured; the precursor by itself deposits more if its residues can form TiC", "425 to 650 °C": "no growth of Ti5Si3, with solid SiC favoured"}, "°C": [100, 150, 200, 250, 300, 350, 400], "Ti in a cycle": [0, 0.041, 0.41, 1.0, 0, 0, 0], "Si in a cycle": [0, 0.073, 0.82, 2.1, 0, 0, 0], "Ti from the precursor alone, with no sink for its carbon": [0, 0, 0, 0, 0.03, 0, 0], "the same if its residues can form solids": [0, 0, 0, 0, 0.038, 2.4, 7.6], "Ti from the precursor alone, if its residues can form solids, and its carbon graphite, with no barrier": [0, 0, 0, 0, 0.038, 2.4, 7.6], "atoms a nm² in a cycle with longer doses of Ti(CH3)Cl3": {"225 °C": {"times as long": [1, 10, 100], "Ti": [0.52, 0.89, 4.0], "Si": [1.0, 1.8, 7.8]}, "250 °C, where a longer dose's amounts are still changing": {"times as long": [1, 10, 100], "Ti": [1.0, 2.4, 4.2], "Si": [2.1, 4.9, 8.3]}, "275 °C, where a longer dose's amounts are still changing": {"times as long": [1, 10, 100], "Ti": [0.85, 0.22, 0], "Si": [1.7, 0.44, 0]}}, "still_changing_in_the_last_cycle": "75 to 100, 150, 200 and 275 °C", "earlier_cycles_that_did_grow_where_the_last_doesn't,_if_ten_or_more": {"300 °C": 13}, "C left in broken ligands by its first dose": [2.2, 2.4, 2.8, 5.1, 7.8, 4.4, 2.1], "at_150_°C_where_the_cycles_give_no_growth": {"left_on_each_nm2": {"CH2*": 9.0, "Si*": 4.6, "H*": 3.1, "SiH*": 1.8}, "most_limiting_step": "2 H* → H2*, in the dose and purge of SiH3Cl. Its barrier on the bare face is 2.29 eV. Made ten times faster both ways, it raises the growth a few cycles later from 0.043 to 0.11, the most of 17 tried that pile up no residue. Over the last 20 of 200 more cycles the mean growth is 0.23 with that haste, and 0.046 without."}}, "rev-vdW-DF2, if every adsorbate crowds every other": {"50 to 200 °C": "no growth of Ti5Si3, with solid TiC favoured", "225 °C": "self-limited growth, with solid TiC favoured", "250 to 275 °C": "self-limited growth, off the film's composition, with solid TiC favoured", "300 to 350 °C": "unlimited growth, off the film's composition, with solid TiC favoured", "375 to 400 °C": "unlimited growth, off the film's composition, with solid TiC favoured; a dose converts or removes nearly all of the main solid within reach, so the amounts may depend on that assumed depth", "425 °C": "unlimited growth, off the film's composition, with solid TiC favoured; a dose converts or removes nearly all of the main solid within reach, so the amounts may depend on that assumed depth; the precursor by itself deposits more if its residues can form Ti2C", "450 °C": "no growth of Ti5Si3, with solid SiC favoured; the precursor by itself deposits more if its residues can form Ti2C", "475 to 500 °C": "no growth of Ti5Si3; the precursor by itself deposits more if its residues can form Ti2C", "525 to 650 °C": "no growth of Ti5Si3, with solid SiC favoured; the precursor by itself deposits more if its residues can form Ti2C"}, "rev-vdW-DF2, if a metal atom can join or leave the film with one halogen, as at a kink": {"50 to 150 °C": "no growth of Ti5Si3, with solid TiC favoured", "175 to 500 °C": "no growth of Ti5Si3, with solid SiC favoured", "525 to 650 °C": "no growth of Ti5Si3, with solid SiC favoured; the precursor by itself deposits more if its residues can form Ti2C"}}, "one_simulated_cycle": {"about": "Cycle 100 of rev-vdW-DF2's simulation at 400 °C, on each nm². Only the largest amounts are given.", "doses": [{"dose": "Ti(CH3)Cl3", "gases_given_off_less_taken_up": {"Ti(CH3)Cl3(g)": -0.066, "TiCl3(g)": 0.066, "H2(g)": 0.06, "C2H2(g)": 0.03}, "left_after_its_purge": {"Si*": 20, "C*": 6.6, "H*": 2.1, "C2*": 1.1}, "change_in_solids": {}}, {"dose": "SiH3Cl", "gases_given_off_less_taken_up": {"H2(g)": 0.0077}, "left_after_its_purge": {"Si*": 20, "C*": 6.6, "H*": 2.1, "C2*": 1.1}, "change_in_solids": {}}]}, "simulated_window_up_to_400_°C": {"rev-vdW-DF2": "none", "r²SCAN+rVV10": "none", "optB88-vdW": "none", "RPBE": "none", "agreement": "No functional has one.", "rev-vdW-DF2, if every adsorbate crowds every other": "none", "rev-vdW-DF2, if a metal atom can join or leave the film with one halogen, as at a kink": "none", "self-limited growth, without the window's other conditions": {"rev-vdW-DF2": "none", "r²SCAN+rVV10": "none", "optB88-vdW": "none", "RPBE": "175 to 275 °C"}}}